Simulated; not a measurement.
{"material": "amorphous Al₆₅Ti₁₉La₁₆ oxide", "nominal_atomic_percent": {"Al": 25.05, "La": 6.17, "O": 61.46, "Ti": 7.32}, "how_its_cells_were_made": "The learned potential PET-MAD-S 1.6 cooled 6 melts of about 97 atoms (starting temperature 2800 to 3600 K) at 62 to 80 K/ps, with its pressure corrected to DFT's, to 45% of their starting temperature, and then to 300 K in a few ps. VASP, in r²SCAN+rVV10 without spin, then relaxed each glass's atoms and volume at 0 K. Springs kept the hot anions from pairing. So fast a quench leaves more disorder than a real glass has, and the composition may really crystallise or unmix.", "cell": "Number 6 of 6. One cell's values scatter about the glass's.", "atoms_in_the_cell": {"Al": 24, "La": 6, "O": 61, "Ti": 8}, "structure": {"method": "A learned potential's quench, last relaxed in r²SCAN+rVV10 by our DFT code.", "cubic_cell_side_angstrom": 10.492, "positions_angstrom": {"Al": [[0.21, 7.49, 1.44], [8.67, 2.36, 4.51], [8.95, 9.99, 0.41], [7.86, 1.45, 8.47], [10.37, 2.87, 7.21], [4.44, 6.02, 8.35], [2.54, 0.19, 5.43], [10.17, 1.8, 1.51], [6.19, 3.91, 5.7], [3.42, 7.14, 1.7], [5.54, 3.02, 2.34], [1.91, 0.41, 10.42], [1.51, 5.85, 7.29], [10.4, 10.02, 5.44], [9.54, 7.57, 3.84], [0.84, 2.43, 4.04], [7.18, 4.19, 8.94], [5.02, 1.25, 7.07], [2.25, 7.8, 9.61], [3.97, 2.42, 4.43], [1.37, 10.23, 2.84], [5.79, 5.19, 0.6], [4.92, 5.51, 3.47], [1.58, 5.8, 4.04]], "La": [[4.46, 8.08, 5.34], [7.62, 6.54, 6.56], [10.4, 9.33, 8.38], [8.61, 4.82, 2.6], [2.54, 3.71, 1.46], [5.74, 8.86, 9.52]], "O": [[2.9, 9.86, 3.84], [5.09, 0.38, 8.67], [7.89, 0.77, 4.31], [9.99, 3.28, 0.57], [0.15, 0.55, 0.09], [5.41, 5.39, 5.18], [4.13, 0.02, 6.15], [1.89, 7.37, 0.82], [9.99, 5.96, 0.47], [3.14, 6.5, 3.4], [7.44, 3.53, 4.53], [0.48, 0.54, 4.2], [5.1, 2.52, 5.74], [0.49, 4.45, 7.71], [2.41, 1.93, 4.98], [6.65, 2.46, 9.32], [4.17, 5.65, 1.27], [6.97, 4.32, 7.18], [8.35, 0.01, 9.31], [5.68, 7.16, 3.45], [4.89, 3.27, 0.7], [1.57, 6.37, 5.66], [7.86, 7.82, 8.74], [1.37, 9.7, 6.32], [9.03, 0.48, 1.89], [2.79, 1.94, 10.12], [6.9, 1.0, 6.98], [1.61, 4.32, 9.91], [3.87, 7.29, 9.45], [2.5, 10.18, 1.42], [0.28, 8.83, 2.68], [4.98, 0.5, 0.7], [5.97, 9.72, 3.16], [8.34, 7.54, 2.48], [3.06, 5.05, 7.77], [6.59, 7.0, 0.55], [1.35, 2.03, 7.77], [9.07, 2.74, 8.37], [10.1, 2.65, 5.52], [7.58, 4.78, 0.19], [9.66, 2.69, 3.09], [6.23, 4.75, 2.39], [4.54, 8.47, 1.49], [5.23, 7.17, 7.29], [8.76, 5.44, 8.73], [1.45, 4.09, 3.64], [9.32, 0.19, 6.71], [5.6, 5.11, 9.28], [0.25, 6.43, 2.98], [2.04, 9.53, 9.34], [4.62, 1.51, 3.04], [4.16, 2.58, 8.14], [9.67, 8.36, 0.15], [4.2, 3.83, 3.4], [9.26, 8.77, 5.12], [1.12, 7.15, 8.43], [7.25, 9.57, 1.02], [1.31, 1.71, 2.28], [8.79, 6.16, 4.67], [7.05, 2.18, 2.05], [6.68, 8.8, 5.91]], "Ti": [[10.23, 4.48, 9.76], [4.88, 1.85, 9.85], [7.69, 10.22, 5.84], [2.45, 3.22, 8.51], [6.6, 8.06, 2.19], [8.33, 6.7, 10.11], [4.24, 10.25, 2.21], [7.24, 0.48, 2.45]]}}, "density": {"method": "The volume that VASP's r²SCAN+rVV10 gave after the learned potential's quench.", "known_error": "It was 4% from the measured density (root mean square) in 45 oxide glasses and dense films.", "g_per_cm3": 4.08}, "thermal_conductivity": {"method": "Calculated by the harmonic theory of Allen and Feldman, in r²SCAN+rVV10 without spin, by our plane-wave PAW DFT code. That relaxed the cell's atoms again at its volume, to 0.003 eV/Å, and found its force constants by perturbation theory, at 500 eV and Γ. They were interpolated to 4×4×4 wavevectors, with the long-ranged forces of the Born charges. A mode's diffusivity sums its couplings to the others by the heat flux, and we gave that sum's delta function a Gaussian's standard deviation of 1.4 meV, which is four spacings of the lower half of the modes. The modes have Bose–Einstein statistics, and the structure is frozen at every temperature. Anharmonicity, the long free paths of sound waves, any electrons' heat and a film's interfaces are left out.", "known_error": "It usually reads low, and it failed its check on films. For about 55 bulk oxide glasses at room temperature, it gave a median 0.8 of the measured value, and 0.65 to 1.1 for eight in ten. About a quarter of those were measured as diffusivities, which we multiplied by our own heat capacities. For 19 oxide and nitride films the median was 0.8 too, but that range was 0.5 to 1.6, and it predicted the changes between one laboratory's films no better than assuming none. In–Zn and In–Ga–Zn oxides read 0.45 to 0.75, and no oxide of Hf or Zr could be checked. Other temperatures are nearly unchecked, and the cold values can be much lower still, as Si₃N₄'s was at 100 K.", "at_300_k_w_per_m_k": 1.16, "along_x_y_and_z_at_300_k_w_per_m_k": [1.16, 1.14, 1.19], "by_temperature_w_per_m_k": {"100 K": 0.466, "150 K": 0.72, "200 K": 0.915, "250 K": 1.06, "300 K": 1.16, "400 K": 1.3, "500 K": 1.37, "600 K": 1.42}}, "dielectric_response": {"method": "Perturbation theory in r²SCAN+rVV10 by our DFT code, on a shifted 2×2×2 mesh, with the ions' part from the harmonic modes at Γ. One soft mode can dominate that part in a cell.", "known_error": "These weren't themselves checked against measurements. In 356 oxide cells both constants were a median 2% above those of a method in VASP, whose static constant erred by about 25% against measured oxides. That one was 1.6 to 1.8 times too high for five of nine films with much La or Zr, and only 0.4 to 0.6 of the four highest measured constants, those of Nb₂O₅, SrTa₂O₆, LaLuO₃ and a bismuth borate.", "electronic_dielectric_constant": 3.66, "static_dielectric_constant": 15.1, "mean_born_charges_e": {"Al": 2.89, "La": 4.14, "O": -2.12, "Ti": 4.36}}, "run_times": ["r²SCAN+rVV10 relaxation, perturbation theory with a field and Allen–Feldman sums in our DFT code (99 atoms): 414 s on 16 vCPUs (AMD EPYC)."]}